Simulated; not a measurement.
{"what": "Modifying a surface, as before an etch: added Cl, on Ir(111), with a quarter layer of O in fcc hollows (2×2)", "coverage": "8 Cl atoms in the cell, which is 7.9 per nm², or 1/2 for each (1×1) cell of the unreconstructed face", "series": "The coverage changes, through 4, 8, 12 and 16 in the cell.", "method": "Plane-wave PAW DFT in our DFT code, with a smooth cutoff centred on 570 eV, a shifted 3×3 mesh, a dipole correction, and Gaussian smearing of 0.2 eV, extrapolated to zero. Slabs and gases were relaxed in r²SCAN+rVV10. RPBE and rev-vdW-DF2 are single points on the r²SCAN+rVV10 structures and lattice, and of those only rev-vdW-DF2 has dispersion. The cell keeps the untreated lattice, so a modified layer can be strained. Energies have no zero-point, thermal or spin–orbit terms, and none is a barrier. Each slab's energy had a search for lower electronic states, spin-polarised ones included. Each gas is the lowest of a few shapes, in each functional's own lowest spin, which needn't be the measured ground state.", "starting_surface": "Ir₆₄O₄, over 101.8 Å². The slab was cut from the bulk crystal, with 4 atomic layers. The lowest 2 are held at the bulk's places.", "search": "Basin hopping with short anneals, on the learned potentials PET-MAD-XS and PET-MAD-S (1.6), which have no spin, tried 11,017 structures, with the added atoms on the surface, in its bonds and beneath it. From the lowest, 200 more were tried on another learned potential. The lowest structures with other added elements were also tried here, first on a learned potential. The surface's own atoms could move, but none was added or lost. A structure didn't count if a molecule had come off, if two like added atoms had bonded, if one lay among the held atoms, or if it stood over 6 Å above the starting top. DFT calculated 18 of them and relaxed 3, with PET-MAD-S choosing the optimiser's steps. DFT ranked them without spin, apart from the few that had a search for lower states, and then tried 15 of the others again with spin. The lowest in this cell needn't be the real surface's form, nor one that it can reach.", "known_errors": "This kind's check against measurements passed for structures, and missed for energies and levels. In r²SCAN+rVV10, 25 bond lengths of adatoms on metals, Si and Ge were off by a mean 1.3% (0.03 Å), and the commonest site was right in all 30 layers, though for I on Ni(100) the lowest structure was a rebuilt one, and not the measured overlayer. It overbound H, O, Cl and I on metals by a mean 12% of the bond to the free atom (0.41 eV in 14 cases, against a mark of 8%), and by 28% in the four with a halogen. On those 14, rev-vdW-DF2 erred by 12% and RPBE by 5%. They take the lowest calculated coverage, which can be below the measured one. In r²SCAN+rVV10, eight changes of a work function, ionisation energy or electron affinity were off by a mean 38% (0.51 eV, against a mark of 25%), and 11 of 12 measured signs were right. The largest error was 87% (2.6 eV), for O on diamond, where the search found a rebuilt layer that the real surface needn't have. Against nine measured enthalpies of reactions among main-group gases, the bare electronic energies were off by a mean 2% (0.16 eV) in r²SCAN+rVV10, 8% in RPBE, 5% in rev-vdW-DF2 and 2% in HSE06. Against four of tungsten's fluorides, which also lack spin–orbit coupling, r²SCAN+rVV10 overbound by a mean 7% (0.9 eV). Removal energies haven't been checked against measurements, and aren't etch rates. They can jump by several eV between coverages, with how well the hole heals. Of about 1,600 whose remaining atoms another calculation also reached, a fifth were over 10% lower with the rest in its lowest known form. RPBE's removal energies can be far below the others'. In one test each on Si, TiN and HfO₂, relaxing the slabs in RPBE at its own volume raised them by 1, 5 and 19% (up to 0.65 eV), which closed under a fifth of that difference. A second search, twice as hard and from another seed, ended over 0.05 eV a cell above or below the first in 3 of 78 plain overlayers, and in 33 of 76 rebuilt layers. Those 33 differed by a median 3% of the mean reaction energy (0.04 eV), and four by over 10%. On the same structures and one k-point, VASP differed from our DFT code by a mean 0.7% in both 173 reaction energies (0.01 eV) and 100 removal energies (0.03 eV).", "lowest_structure_in_r²SCAN+rVV10": "The added atoms lie on the surface, and break none of its back bonds.", "reaction_energies_eV (negative is downhill)": [{"reaction": "1/2 Cl₂(g) → Cl(surface)", "mean_from_the_starting_surface": {"r²SCAN+rVV10": -1.41, "RPBE": -0.57, "rev-vdW-DF2": -1.18}, "methods_on_its_sign": "they agree", "mean_from_4_to_8_in_the_cell": {"r²SCAN+rVV10": -1.08, "RPBE": -0.1, "rev-vdW-DF2": -0.85}}, {"reaction": "Cl(g) → Cl(surface)", "mean_from_the_starting_surface": {"r²SCAN+rVV10": -2.72, "RPBE": -1.86, "rev-vdW-DF2": -2.59}, "methods_on_its_sign": "they agree"}, {"reaction": "HCl(g) → Cl(surface) + 1/2 H₂(g)", "mean_from_the_starting_surface": {"r²SCAN+rVV10": -0.45, "RPBE": 0.34, "rev-vdW-DF2": -0.32}, "methods_on_its_sign": "they disagree, though the two with dispersion agree"}], "taking_off_an_atom": {"about": "The energy to take one atom of the surface into the gas, alone or with ligands from within 5 Å. PET-MAD-S ranked up to 12 unlike atoms that have enough within that reach, mostly with only their own and the nearest others, and DFT relaxed what the easiest of those left behind. That had no further search, so each value is an upper bound on its reaction's energy in this cell. A lone atom was taken from a modified site. Bonds and moves are net changes, since a like atom can drop into the hole. Only these products were tried.", "from_this_surface": [{"leaves_as": "IrCl(g)", "its_unpaired_electrons_in_r²SCAN+rVV10": 2, "energy_eV": {"r²SCAN+rVV10": 5.84, "RPBE": 3.72, "rev-vdW-DF2": 5.85}, "methods_on_the_sign": "they agree", "bonds_cut": {"Ir–Ir": 9}, "net_bonds_gained_by_the_rest": {"Ir–Cl": -3}, "its_ligands": "It had 1 of its 1 ligand already.", "atoms_tried": 2, "largest_move_of_the_rest_Å": 1.05, "doubts": ["Some of these results are doubtful; see the notes after them."], "notes_on_the_results": {"doubts": ["In r²SCAN+rVV10 the program warned of: unconfirmed nonmagnetic state."]}}, {"leaves_as": "IrCl₃(g)", "its_unpaired_electrons_in_r²SCAN+rVV10": 2, "energy_eV": {"r²SCAN+rVV10": 4.13, "RPBE": 0.69, "rev-vdW-DF2": 3.67}, "methods_on_the_sign": "they agree", "bonds_cut": {"Ir–Ir": 9, "Ir–O": 1, "Ir–Cl": 8}, "net_bonds_gained_by_the_rest": {"Ir–Cl": 1}, "its_ligands": "It had 1 of its 3 ligands, and took 2 from other atoms.", "atoms_tried": 2, "largest_move_of_the_rest_Å": 1.47}], "from_the_starting_surface": [{"leaves_as": "Ir(g)", "its_unpaired_electrons_in_r²SCAN+rVV10": 3, "energy_eV": {"r²SCAN+rVV10": 8.62, "RPBE": 7.22, "rev-vdW-DF2": 8.6}, "methods_on_the_sign": "they agree", "bonds_cut": {"Ir–Ir": 9}, "atoms_tried": 2, "largest_move_of_the_rest_Å": 0.04}]}, "the_modified_layer": {"about": "All in r²SCAN+rVV10, as means over each group. For the surface's own atoms, two numbers are the values before and after the modification. Bonds are judged by distance. A back bond joins two of the starting surface's atoms, other than H and terminal groups, and counts as broken once it's 25% longer or another atom has gone into it. ICOHP (more negative for a stronger covalent bond, and not a bond energy) and the bond order ICOBI come from our DFT code's own, still provisional projection, and compare only between bonds of the same elements. Bader's charges are left out where their basins are in doubt. Löwdin's depend on the projection, and show only trends.", "added_atoms": [{"atoms": "4 Cl, bonded to 3 Ir, in an hcp hollow", "height_over_those_Å": 2.02, "Bader_charge_e": -0.25, "Löwdin_charge_e": -0.12, "Cl–Ir": {"length_Å": 2.504, "ICOHP_eV": -1.6, "ICOBI": 0.24}}, {"atoms": "4 Cl, bonded to 1 Ir", "height_over_those_Å": 2.31, "Bader_charge_e": -0.39, "Löwdin_charge_e": -0.33, "Cl–Ir": {"length_Å": 2.307, "ICOHP_eV": -3.33, "ICOBI": 0.5}}], "lowest_and_highest_added_atom_over_the_starting_top_Å": [0.8, 1.1], "mean_distance_to_the_nearest_like_added_atom_Å": {"Cl": 3.14}, "the_surface's_atoms": [{"atoms": "16 Ir, bonded to 1 Cl of the added atoms", "rise_Å": 0.0, "Bader_charge_e": [0.16, 0.34], "change_of_Löwdin_charge_e": 0.14, "back_bonds_an_atom": {"before": 9.8, "kept": 9.8}, "kept_back_bonds": {"to": "Ir, O", "length_Å": [2.664, 2.657], "ICOHP_eV": [-1.57, -1.54], "ICOBI": [0.268, 0.252]}}], "broken_back_bonds_in_the_cell": 0}, "levels_eV": {"work_function_before_and_after": {"r²SCAN+rVV10": [5.76, 6.11], "RPBE": [5.43, 5.76], "rev-vdW-DF2": [5.85, 6.06]}, "its_change": {"r²SCAN+rVV10": 0.35, "RPBE": 0.33, "rev-vdW-DF2": 0.22}}, "other_structures": {"others_that_r²SCAN+rVV10_relaxed_to_within_0.01_to_0.2_eV_a_cell": 0}, "structure": {"about": "Relaxed in r²SCAN+rVV10, in Cartesian Å, and without its 32 deepest atoms.", "cell": [[10.844, 0.0, 0.0], [-5.422, 9.391, 0.0], [0.0, 0.0, 27.0]], "added": ["Cl -1.36 3.91 10.92", "Cl 1.35 8.61 10.92", "Cl -4.07 8.61 10.92", "Cl 4.07 3.91 10.92", "Cl -1.35 7.04 10.63", "Cl 6.78 2.35 10.63", "Cl 1.36 2.35 10.63", "Cl 4.07 7.04 10.63"], "others": ["O 4.07 0.78 9.74", "O 6.78 5.48 9.74", "O 1.35 5.48 9.74", "O 9.49 0.78 9.74", "Ir 1.36 8.61 8.62", "Ir 4.07 3.91 8.62", "Ir -4.07 8.61 8.62", "Ir -1.36 3.91 8.62", "Ir -0.07 6.30 8.62", "Ir 2.64 1.61 8.62", "Ir 5.35 6.30 8.62", "Ir 8.06 1.61 8.62", "Ir -1.36 8.52 8.61", "Ir 1.35 3.83 8.61", "Ir 6.78 3.83 8.61", "Ir 4.07 8.52 8.61", "Ir 2.78 6.30 8.61", "Ir 5.49 1.61 8.61", "Ir -2.64 6.30 8.61", "Ir 0.07 1.61 8.61", "Ir 4.06 2.34 6.42", "Ir 2.71 0.00 6.42", "Ir 0.00 4.70 6.42", "Ir 1.35 7.04 6.42", "Ir 8.14 0.00 6.42", "Ir 5.42 4.70 6.42", "Ir 6.78 7.04 6.42", "Ir 9.49 2.34 6.42", "Ir 5.42 0.00 6.42", "Ir 8.13 4.70 6.42", "Ir 2.70 4.70 6.41", "Ir 10.84 0.00 6.41", "Ir -1.36 7.04 6.37", "Ir 1.35 2.35 6.37", "Ir 4.06 7.04 6.37", "Ir 6.77 2.35 6.37"]}, "run_times": ["r²SCAN+rVV10 relaxation of the starting surface in our DFT code, with other functionals' single points (68 atoms): 1,548 s on 16 vCPUs (AMD EPYC).", "r²SCAN+rVV10 relaxations of a gas in our DFT code, with other functionals' single points, 7 runs (1 to 4 atoms): 29 to 1,670 s each on 8 vCPUs (AMD EPYC).", "r²SCAN+rVV10 relaxations with the treatment undone, in our DFT code (68 atoms): 210 s on 32 vCPUs (AMD EPYC).", "r²SCAN+rVV10 relaxations of the surfaces that products leave behind, in our DFT code, with other functionals' single points, 2 runs (67 to 74 atoms): 1,244 to 2,778 s each on 32 vCPUs (AMD EPYC).", "basin hopping on the learned potentials PET-MAD-XS and PET-MAD-S (1.6), 2 runs (76 atoms): 1,102 to 1,117 s each on 16 vCPUs (AMD EPYC).", "random changes to structures, with no calculation: 5 s on 4 vCPUs (Intel Xeon).", "relaxations with a learned potential, and not DFT, 2 runs (76 atoms): 1 to 24 s each on one shared H100.", "r²SCAN+rVV10 relaxations of a coverage's candidates in our DFT code, with other functionals' single points, 2 runs (76 atoms): 2,993 to 8,648 s each on 32 vCPUs (AMD EPYC, Intel Xeon).", "a look for atoms to remove, on the learned potential PET-MAD-S (1.6): 17 s on 32 vCPUs (AMD EPYC 9755)."]}